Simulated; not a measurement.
{"formula": "CuPd3O6", "space_group": "Cmmm", "property": "Bader charges", "method": {"name": "r²SCAN+U (U = 3 eV on Cu), with Bader's analysis of the density", "program": "our DFT code", "known_error": "In our tests on over 100 crystals, our DFT code's and VASP's mean charges of an element differed by 0.01 e in the median, and by about 0.3 e at most, in perchlorates, where our DFT code's match a calculation with all the electrons."}, "notes": ["Sites are numbered by element in the order of the structure's list, and are given only where an element's atoms differ by 0.05 e or more.", "A Bader charge is not an oxidation state: in a salt it's usually smaller, and in an alloy it also counts how the atoms share the space.", "Our own script averages the atoms' charges, and gives any maximum of the density on a bond between two like atoms of a non-metal or metalloid to those atoms.", "Electrons between the atoms, as in an electride, count as an atom's unless the density has a maximum there.", "The remaining notes are on the crystal's structure and ground state.", "r²SCAN+U can choose the wrong magnetic order, or give one to a crystal that really has none."], "caution": "The crystal's structure or ground state is in some doubt; see the notes after the results.", "values": {"mean_charges_e": {"Cu": 1.26, "Pd": 1.33, "O": -0.87}, "charges_of_unlike_sites_e": {"Pd1": 1.03, "Pd2": 1.48}, "mean_basin_volumes_Å3": {"Cu": 9.6, "Pd": 12.6, "O": 10.3}}, "structure": {"cell": {"a": 7.168, "b": 9.886, "c": 3.086}, "sites": [["Cu", "2a", 0, 0, 0], ["Pd", "2b", 0.5, 0, 0], ["Pd", "4f", 0.25, 0.25, 0.5], ["O", "4j", 0, 0.1446, 0.5], ["O", "8p", 0.2047, 0.3721, 0]], "relaxed_in": "r²SCAN+U (U = 3 eV on Cu)", "starting_structure": "a calculated one from the Open Quantum Materials Database"}, "ground_state": {"method": "r²SCAN+U", "program": "our DFT code", "energy_above_hull_meV_per_atom": 0, "magnetic_order": "antiferromagnetic"}, "notes_on_the_results": {"notes": ["The remaining notes are on the crystal's structure and ground state.", "The crystal comes out as a metal with its U, which suits insulators: a U favours moments, and an order of charges or orbitals that would open a gap can be missed."]}, "run_times": {"this_property": ["Our DFT code, r²SCAN+U single point with Bader charges (20 atoms, 384 k-points, spin-polarised): 39 s on 16 vCPUs (AMD EPYC)."]}}